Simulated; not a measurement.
{"formula": "Sc2Pd4GaAl", "space_group": "P4/mmm", "property": "relaxed structure and formation energy", "method": {"name": "r²SCAN", "program": "dft", "known_error": "On alloys and other crystals with few anions or none in our tests, it missed measured formation enthalpies by 0.05 eV per atom and volumes by 1.5% on average. Its competing phases and elements may have used one too. Put on one zero, their energies agreed within 0.13 meV per atom in nine of ten, but about one magnetic run in fifty ended in another state."}, "notes": ["A learned potential took the relaxation's first steps, and DFT finished it. No distortion of lower symmetry was looked for, except any that an order of spins or orbitals brings, so the crystal may be unstable against one.", "The hull is built from a list of measured and predicted phases of these elements, in the same method. Most of those were relaxed by a learned potential and then loosely by DFT, which in a few left the potential's cell as it was.", "In our tests the cohesive energies of 22 transition metals missed by 0.4 eV per atom on average, and a compound carries its elements' errors in proportion.", "The states at the Fermi level are averaged over about 0.1 eV.", "A label such as Sc1 counts that element's sites, in the structure's order.", "Our list of phases has no other structure of this formula, so none was compared."], "structure": {"cell": {"a": 4.48, "c": 6.349}, "sites": [["Sc", "1a", 0, 0, 0], ["Sc", "1d", 0.5, 0.5, 0.5], ["Pd", "4i", 0, 0.5, 0.2466], ["Ga", "1b", 0, 0, 0.5], ["Al", "1c", 0.5, 0.5, 0]], "relaxed_in": "r²SCAN", "before_relaxation": {"source": "a calculated one from the Open Quantum Materials Database", "space_group": "P4/mmm", "cell": {"a": 4.521, "c": 6.397}, "sites": [["Sc", "1a", 0, 0, 0], ["Sc", "1d", 0.5, 0.5, 0.5], ["Pd", "4i", 0, 0.5, 0.247], ["Ga", "1b", 0, 0, 0.5], ["Al", "1c", 0.5, 0.5, 0]]}}, "values": {"formation_energy_eV_per_atom": -0.924, "energy_above_hull_meV_per_atom": 1, "cohesive_energy_eV_per_atom": 4.78, "band_gap_eV": 0.0, "states_at_fermi_level_per_eV_per_atom": 0.47, "unenhanced_sommerfeld_coefficient_mJ_per_K2_per_mol_of_atoms": 1.11, "density_g_per_cm3": 7.98, "volume_Å3_per_atom": 15.93, "magnetic_order": "none", "dimensions_of_bonding": 3, "is_polar": false, "nearest_neighbours_Å": {"Pd–Al": 2.73, "Sc–Pd": 2.73, "Pd–Ga": 2.76}, "neighbours": {"Sc1": "8 Pd at 2.73 Å, 4 Al at 3.17 Å and 2 Ga at 3.17 Å", "Sc2": "8 Pd at 2.76 Å, 4 Ga at 3.17 Å and 2 Al at 3.17 Å", "Pd": "4 Sc (2 at 2.73 and 2 at 2.76 Å), 2 Al at 2.73 Å, 2 Ga at 2.76 Å and 6 Pd (1 at 3.13, 4 at 3.17 and 1 at 3.22 Å)", "Ga": "8 Pd at 2.76 Å and 6 Sc at 3.17 Å", "Al": "8 Pd at 2.73 Å and 6 Sc at 3.17 Å"}, "lowest_mixture_of_other_formulas": [{"formula": "ScPdGa", "space_group": "Pnma", "share_of_atoms": 0.375, "formation_energy_eV_per_atom": -0.892, "structure_is_from": "the Materials Project"}, {"formula": "Sc2Pd5Al", "space_group": "Pbam", "share_of_atoms": 0.25, "formation_energy_eV_per_atom": -0.934, "structure_is_from": "Alexandria"}, {"formula": "ScPd5Al2", "space_group": "I4/mmm", "share_of_atoms": 0.25, "formation_energy_eV_per_atom": -0.944, "structure_is_by_analogy": true}, {"formula": "ScPd2Al", "space_group": "Fm-3m", "share_of_atoms": 0.125, "formation_energy_eV_per_atom": -0.965, "structure_is_from": "the Materials Project"}], "energy_above_that_mixture_meV_per_atom": 1}, "notes_on_the_results": {"notes": ["The formation energy is relative to hcp Sc (ferromagnetic in r²SCAN, unlike the real metal; the moments lower it by about 40 meV per atom), fcc Pd (ferromagnetic in r²SCAN, unlike the real metal; the moments lower it by about 10 meV per atom), α-Ga and fcc Al.", "No lower state came from starting with parallel or opposed spins."]}, "run_times": {"relaxation_and_ground_state": ["The learned potential PET-MAD, first guess at the structure, which DFT may not use (8 atoms): 15 s on 4 vCPUs (AMD EPYC).", "r²SCAN single point, 9 runs: from 7 s (8 atoms, 256 k-points, light settings) to 35 s (16 atoms, 128 k-points, spin-polarised, light settings) on 4 vCPUs (AMD EPYC), summing to 2.5 min.", "r²SCAN single point, 2 runs (16 atoms, 128 k-points, spin-polarised, light settings): 13 to 17 s each on 16 vCPUs (AMD EPYC).", "r²SCAN relaxation (8 atoms, 294 k-points, 7 steps): 17 s on 4 vCPUs (AMD EPYC).", "r²SCAN relaxation (8 atoms, 720 k-points, 4 steps): 10 s on 16 vCPUs (AMD EPYC).", "r²SCAN single point with band energies (8 atoms, 360 k-points, bands at 186 k-points): 22 s on 4 vCPUs (AMD EPYC).", "Together these used 24 vCPU-minutes."]}}